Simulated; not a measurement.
{"formula": "YZn", "space_group": "Pm-3m", "property": "surface energy and work function", "of": {"face": "(1 1 0)", "termination": "YZn, with YZn at 2.52 Å beneath it as cut"}, "method": {"name": "r²SCAN on a slab", "program": "dft", "known_error": "In our r²SCAN tests, work functions were 0.2 eV too low on average and up to 0.7 (37 faces of 16 crystals), and five elements' mean surface energies within 21% of measurement; compounds' are untested."}, "notes": ["The surface stress is rough: in our test on one face of a metal, it went from 0.8 to 1.9 N/m with the mesh and the thickness.", "The cut breaks 22.2 Y–Zn (3.09 Å) and 11.1 Y–Y (3.57 Å) bonds per nm², for the two new faces together.", "The slab is bare and stoichiometric. A learned potential (PET-OMat) chose its cut and starting positions, from which r²SCAN relaxed it. A reconstruction may have been missed, and no other thickness was tried."], "values": {"surface_energy_J_per_m2": 1.17, "work_function_eV": 3.61, "tensile_surface_stress_averaged_over_directions_N_per_m": 1.1, "outer_atoms_move_out_from_slab_middle_A": {"Y": -0.03, "Zn": -0.12}}, "structure": {"cell": {"a": 3.566}, "sites": [["Y", "1a", 0, 0, 0], ["Zn", "1b", 0.5, 0.5, 0.5]], "relaxed_in": "r²SCAN", "starting_structure": "a measured one from the Crystallography Open Database", "slab": {"atoms": 12, "thickness_A": 15.1, "surface_cell": {"a": 3.57, "b": 5.04, "gamma": 90.0}}}, "ground_state": {"method": "r²SCAN", "program": "dft", "energy_above_hull_meV_per_atom": 0, "magnetic_order": "none"}, "run_times": {"this_property": ["The learned potential PET-OMat, first guess at the structure, which DFT may not use (2 atoms): 10 s on 4 vCPUs (AMD EPYC).", "The learned potential PET-OMat, screening and relaxations of candidate slabs, 3 runs (at most 112 atoms): from 15 s (1 face) to 38 s (7 faces) on 16 vCPUs, summing to 70 s.", "r²SCAN relaxation in a fixed cell, 3 runs (cell with vacuum): from 16 s (16 atoms, 64 k-points, 4 steps) to 52 s (32 atoms, 40 k-points, 5 steps) on 16 vCPUs (AMD EPYC), summing to 85 s.", "r²SCAN relaxation in a fixed cell (8 atoms, 121 k-points, cell with vacuum, 4 steps): 16 s on 4 vCPUs (AMD EPYC).", "r²SCAN single point, 3 runs (cell with vacuum): from 13 s (12 atoms, 176 k-points) to 32 s (32 atoms, 77 k-points) on 16 vCPUs (AMD EPYC), summing to 62 s.", "r²SCAN single point, 5 runs: from 11 s (2 atoms, 4,864 k-points) to 30 s (4 atoms, 2,464 k-points) on 4 vCPUs (AMD EPYC), summing to 94 s.", "Together these used 66 vCPU-minutes.", "These runs were for 4 cuts of its faces together."]}}